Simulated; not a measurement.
{"step": "Ti(CH3CH(CH3)O)4(NH2)* → Ti(CH3CH(CH3)O)4(NH)* + H*", "face": "TiN(100)", "about": "Part of a network of reactions for the thermal atomic layer deposition of TiN on itself. The slab was cut from the crystal at rev-vdW-DF2's lattice (a = 4.230 Å), and is 6.4 Å thick, with its lowest 50% of atoms held and N and Ti outermost. In rev-vdW-DF2 it had the lowest surface energy of 6 endings with the film's own formula, of 6 low-index faces that aren't polar, each in its smallest cell. In rev-vdW-DF2's tests of this slab with Cl, CO and an adatom, a finer k-mesh than the energies' moved an energy of adsorption by up to 0.03 eV (1.4%), a wider cell (where the site was the same) by 0.010 eV (0.5%), and more held layers by 0.12 eV (6.2%), where the percentages are of those energies' mean size. Its low work function can bring the program's warning of density in the vacuum, but 7.5 Å more vacuum moved the energies of NH₃, NH₂ and Br by under 0.001 eV (0.1% of their binding). Vibrations are taken on a rigid slab, so by the reduced mass the stretch of a bond to one of its N, other than H's, can be a quarter or more too low.", "method": "Plane-wave PAW DFT in our DFT code. rev-vdW-DF2 made the structures and vibrations, from starts that learned potentials proposed, and r²SCAN+rVV10, optB88-vdW and RPBE are single points on those structures. optB88-vdW is close kin to rev-vdW-DF2, so their agreement shows little, and RPBE has no dispersion, so it binds large fragments too weakly. A star marks what is adsorbed. Each fragment is alone in its cell on a clean face, where a film that grows is crowded and rough. Energies are electronic, with no zero-point energy unless they say so. The slab is Ti60N60, with its lowest 60 atoms held, in a cell of 1.34 nm² by 27.5 Å, with a dipole correction. Its k-mesh is 2×2 shifted for structures and 2×2 shifted for energies, which are extrapolated from a Gaussian smearing of 0.2 eV. Each energy had a search for lower electronic states. rev-vdW-DF2's also tested for a magnet, and the other methods have spin only where it found one. Wavenumbers are with the slab held still, so by the reduced mass the stretch of a bond to one of its atoms is too low, by up to about half where that atom is much the lighter. Reactants and products are each at their lowest found, and apart, from runs that aren't among those timed here. Atoms count as bonded within 1.22 times the sum of their covalent radii plus 0.1 Å, and hollows of different stacking aren't told apart.", "search": "The learned potential PET-MAD began 18 scans and 40 guesses with the bonds half made, and refined the lowest, which it also tried at 24 other places. Another learned potential climbed from 32 copies of the lowest tops. DFT tried 3 of the lowest paths, and a lower one may exist. Moves between sites and conformers are taken to be faster than the step. One calculator jumped between all these structures, which is the likely cause of any warning on its trajectory's energy.", "known_errors": ["Against 15 barriers of small molecules on Ru, Rh, Ir and NiAl, derived from measurements (three are those of functionals that match molecular beams, one of them RPBE), the mean absolute error was 0.41 eV (46% of the mean size) in rev-vdW-DF2, 0.50 (55%) in r²SCAN+rVV10, 0.35 (39%) in optB88-vdW and 0.16 (18%) in RPBE. On average rev-vdW-DF2 put the 7 from the gas 0.56 eV (77%) too low, the 5 splittings on the surface 0.29 eV (31%) too low and the 3 recombinations 0.28 eV (22%) too high. In rev-vdW-DF2, 29 differences between them of over 0.2 eV (0.87 on average) were 58% off, and 86% had the right sign. So rev-vdW-DF2 missed our pass mark (0.2 eV and 25%, with differences under 50% off and 85% right in sign). RPBE met it. Trends between faces are barely tested. No measured case had a halogen, a precursor or a large ligand, or was on Mo or a silicide.", "In all 26 whole reactions that were checked against tabulated enthalpies (of metal halides, carbonyls and RuO₄), all four methods put the way from the gaseous precursor to the film too far uphill, by a mean 1.6 to 1.9 eV a molecule (47% to 57% of the mean size). Their spread doesn't show this error, and how it's shared among the steps is unknown.", "A random 162 steps were searched again on PET-MAD alone, about three times as hard and from another seed. In rev-vdW-DF2 its top was over 0.1 eV lower (about 14% of a typical barrier) in 24, and that much higher in 11. Only 10 of the lower ones were converged saddles that lead to the products, and those were at most 0.5 eV lower.", "As a test of the program alone, VASP made r²SCAN+rVV10 single points on the same structures for 1099 steps of smaller fragments without spin. Its barriers differed from our DFT code's by a mean 0.004 eV (0.6% of their mean size), and by at most 0.03."], "outcome": "The top is a saddle that was converged on DFT's forces, with a negative curvature along its mode. DFT relaxations from its two sides gave the structures before and after it. Those could stop at 0.05 eV/Å, so either may be a shelf and no true minimum.", "top_above_the_reactants_eV": {"rev-vdW-DF2": 1.37, "r²SCAN+rVV10": 1.42, "optB88-vdW": 1.44, "RPBE": 1.44, "range": "0.07 eV, 5% of their mean size (0.07 eV without RPBE)"}, "reaction_energy_eV": {"rev-vdW-DF2": 0.99, "r²SCAN+rVV10": 0.84, "optB88-vdW": 0.88, "RPBE": 0.88, "range": "0.15 eV, 17% of their mean size (0.15 eV without RPBE)", "signs": "agree"}, "rates": {"about": "By transition-state theory, at kT/h over the highest in free energy of the top and the two sides, with no tunnelling, diffusion or count of equivalent paths. Where two fragments meet, a constant is per site, and is to be multiplied by both coverages. The adsorbate's atoms vibrate harmonically on a rigid slab, with imaginary modes and those under 50 cm⁻¹ raised to that, which understates the entropy of what is loosely bound.", "°C": [200, 300, 400], "forward": {"rev-vdW-DF2_zero_point_change_to_the_top_eV": -0.17, "rev-vdW-DF2_prefactor_over_the_top_at_300_°C_per_s": "1.4e+13", "log10_rate_constant_per_s": {"rev-vdW-DF2": [0.3, 2.6, 4.2], "r²SCAN+rVV10": [-0.2, 2.2, 3.9], "optB88-vdW": [-0.4, 2.0, 3.7], "RPBE": [-0.4, 2.0, 3.7], "range": [0.7, 0.6, 0.5], "range_without_RPBE": [0.7, 0.6, 0.5]}}, "backward": {"rev-vdW-DF2_zero_point_change_to_the_top_eV": 0.03, "rev-vdW-DF2_prefactor_over_the_top_at_300_°C_per_s": "2.9e+12", "log10_rate_constant_per_s": {"rev-vdW-DF2": [8.0, 8.8, 9.3], "r²SCAN+rVV10": [6.0, 7.1, 7.9], "optB88-vdW": [6.2, 7.3, 8.0], "RPBE": [6.2, 7.2, 8.0], "range": [2.0, 1.7, 1.4], "range_without_RPBE": [2.0, 1.7, 1.4]}}}, "in_rev-vdW-DF2": {"apart": {"Ti(CH3CH(CH3)O)4(NH2)*": "Ti to 1 N and 4 Ti; O to 1 Ti (×3); N to 1 Ti", "Ti(CH3CH(CH3)O)4(NH)*": "Ti to 1 N and 4 Ti; O to 1 Ti (×3); N to 1 Ti", "H*": "H to 1 Ti"}, "along_the_path": {"before": {"eV_against_the_top_on_the_structures_mesh": -1.35, "parting_N46–H47_Å": 1.02, "bonded": "Ti to 1 N and 4 Ti; O to 1 Ti (×3); N to 1 Ti"}, "top": {"eV_against_the_top_on_the_structures_mesh": 0.0, "parting_N46–H47_Å": 1.44, "bonded": "Ti to 1 N and 4 Ti; O to 1 Ti (×3); N to 1 Ti; H to 1 N and 1 Ti"}, "after": {"eV_against_the_top_on_the_structures_mesh": -0.23, "parting_N46–H47_Å": 2.1, "bonded": "Ti to 1 N and 4 Ti; O to 1 Ti (×3); N to 1 Ti; H to 1 N"}}, "at_the_top": {"bonds_to_the_slab_Å": {"Ti1–N(s)": [2.1], "Ti1–Ti(s)": [3.03, 3.07, 3.12, 3.14], "O12–Ti(s)": [2.0], "O34–Ti(s)": [2.03], "O45–Ti(s)": [2.06], "N46–Ti(s)": [2.04], "H47–N(s)": [1.25], "H47–Ti(s)": [2.05]}, "own_bonds_Å": {"C2–C6": 1.53, "C6–C8": 1.53, "Ti1–O12": 2.16, "C6–O12": 1.42, "C13–C17": 1.53, "C17–C19": 1.53, "Ti1–O23": 1.86, "C17–O23": 1.4, "C24–C28": 1.53, "C28–C30": 1.53, "Ti1–O34": 2.04, "C28–O34": 1.42, "C35–C39": 1.53, "C39–C41": 1.53, "Ti1–O45": 2.05, "C39–O45": 1.43, "Ti1–N46": 1.96}, "bader_charge_e": -1.01, "bader_charges_e": {"Ti1": 2.12, "C2": -0.02, "C6": 0.55, "C8": 0.02, "O12": -1.16, "C13": 0.03, "C17": 0.58, "C19": 0.02, "O23": -1.11, "C24": -0.01, "C28": 0.54, "C30": 0.02, "O34": -1.15, "C35": 0.01, "C39": 0.53, "C41": 0.01, "O45": -1.16, "N46": -1.31}, "work_function_eV": {"clean": 3.18, "with_it": 2.9}, "d_band_centre_of_the_bonded_atoms_when_clean_eV": 0.79, "largest_move_of_a_slab_atom_Å": 0.21, "wavenumbers_cm-1": "1331i 32 48 53 56 60 68 81 85 85 110 121 135 142 151 158 170 171 188 193 198 209 233 236 238 243 254 267 279 282 293 305 310 333 341 354 380 386 394 403 407 427 433 449 452 501 504 512 528 537 556 584 678 812 814 816 828 885 888 890 891 894 896 899 908 929 933 940 987 1091 1092 1095 1107 1108 1109 1112 1129 1140 1141 1144 1147 1157 1306 1306 1309 1309 1313 1314 1318 1319 1323 1328 1331 1335 1337 1338 1339 1354 1411 1412 1417 1418 1425 1428 1428 1430 1431 1434 1437 1438 1440 1452 1456 1476 1481 2824 2868 2891 2895 2903 2909 2916 2919 2921 2932 2933 2939 2966 2971 2971 2982 2982 2987 2998 3000 3002 3007 3010 3013 3017 3017 3021 3024 3405", "structure_Å": "Ti1 0.00 0.00 2.18; C2 0.57 4.23 2.79; H3 1.28 4.78 2.15; H4 0.45 4.83 3.71; H5 -0.42 4.16 2.31; C6 1.10 2.83 3.13; H7 0.48 2.42 3.95; C8 2.55 2.90 3.61; H9 3.21 3.26 2.80; H10 2.65 3.59 4.46; H11 2.90 1.91 3.93; O12 0.99 1.92 2.05; C13 -1.08 -1.56 5.50; H14 -1.09 -1.95 6.53; H15 -0.89 -2.41 4.82; H16 -2.07 -1.15 5.27; C17 0.00 -0.49 5.35; H18 0.98 -0.96 5.56; C19 -0.19 0.66 6.34; H20 -1.17 1.14 6.18; H21 0.60 1.41 6.21; H22 -0.15 0.29 7.38; O23 0.02 0.01 4.04; C24 4.18 -0.49 2.83; H25 4.72 -1.13 2.12; H26 4.77 -0.48 3.76; H27 4.13 0.54 2.46; C28 2.77 -1.03 3.10; H29 2.37 -0.49 3.98; C30 2.78 -2.53 3.41; H31 3.22 -3.09 2.57; H32 1.75 -2.89 3.59; H33 3.39 -2.74 4.31; O34 1.88 -0.77 2.02; C35 -3.96 0.49 2.93; H36 -4.54 0.46 3.87; H37 -4.61 0.98 2.18; H38 -3.74 -0.54 2.63; C39 -2.67 1.28 3.14; H40 -2.18 0.89 4.05; C41 -2.94 2.77 3.36; H42 -3.40 3.21 2.46; H43 -2.01 3.31 3.58; H44 -3.63 2.91 4.20; O45 -1.74 1.08 2.07; N46 -0.73 -1.80 1.96; H47 0.24 -2.49 1.14; H48 -1.19 -2.43 2.62; Ti(s) 1.12 2.01 0.05; Ti(s) 1.94 -0.94 0.00; Ti(s) -1.86 1.27 0.03; Ti(s) -1.25 -1.67 -0.02; N(s) 0.01 0.12 0.09; N(s) 0.77 -2.82 0.06"}}, "notes": ["Whatever has over nine atoms other than H is in a wider cell than the rest. Each energy is taken against its own cell's clean slab."], "run_times": ["a search for a fragment's poses with the learned potential PET-MAD (168 atoms): 2,480 s on 16 vCPUs (Intel Xeon).", "a search for a step's saddles with the learned potential PET-MAD (168 atoms): 1,723 s on 16 vCPUs (Intel Xeon).", "rev-vdW-DF2 search for a saddle and its ends in our DFT code, with the learned potential PET-MAD choosing the steps (168 atoms): 2,378 s on 16 vCPUs (Intel Xeon).", "rev-vdW-DF2 relaxation of a slab in our DFT code (120 atoms): 53 s on 16 vCPUs (AMD EPYC).", "rev-vdW-DF2 single point on a slab in our DFT code, with a search for lower electronic states, 3 runs (120 to 168 atoms): 42 to 694 s each on 16 vCPUs (AMD EPYC).", "r²SCAN+rVV10 single point on a slab in our DFT code, with a search for lower electronic states, 2 runs (120 to 168 atoms): 264 to 413 s each on 16 vCPUs (AMD EPYC, Intel Xeon).", "optB88-vdW single point on a slab in our DFT code, with a search for lower electronic states, 2 runs (120 to 168 atoms): 58 to 187 s each on 16 vCPUs (AMD EPYC, Intel Xeon).", "RPBE single point on a slab in our DFT code, with a search for lower electronic states, 2 runs (120 to 168 atoms): 42 to 76 s each on 16 vCPUs (AMD EPYC).", "searches for saddles and their ends with a learned potential, and not DFT (168 atoms): 32 s on one shared H100.", "rev-vdW-DF2 force constants of an adsorbate by finite differences in our DFT code, 8 runs (168 atoms): 984 to 3,581 s each on 16 vCPUs (AMD EPYC, Intel Xeon)."]}